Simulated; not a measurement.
{"film": "amorphous SiO₂ with one OH group to six Si", "guest": "Co", "method": "Plane-wave PAW DFT in our DFT code, at Γ, in fixed periodic cells with one added atom of the guest. Many starts were proposed by a learned potential, and r²SCAN found every structure here, with a cutoff of 330 eV, coarse grids and a held total spin. Energies are single points at those structures, with a free spin and the program's search for lower electronic states, in r²SCAN, r²SCAN+rVV10 and PBEsol at 570 eV, and in HSE06 and DD-PBE0 at 510 eV. (The cutoffs are smooth, and the program's warnings quote their upper ends, 10% higher.) Another method may prefer another site, spin or path than r²SCAN's. DD-PBE0 is PBE0 with 1/ε∞ of exact exchange, here 0.47. A full shell with a wide gap was tested for a magnetic state only in r²SCAN. There is no spin–orbit coupling, and no thermal or zero-point term. A cell's highest filled and lowest empty Kohn–Sham levels are given where they lie at the guest, shifted for its images, which can put them outside the gap.", "cells": "The film is modelled by 5 periodic cells, with no surface, which were chosen from 12 for a low energy and a wide gap. Each was built from chosen groups, with no dangling bond, by Wooten, Winer and Weaire's bond switching on our own rough springs, at a chosen 2.15 g/cm³, so its chemistry is assumed, and a deposited film has more defects. The learned potential PET-MAD-S 1.6 then relaxed each, with or without a brief anneal, and kept whichever of 60 or more local disturbances lowered it, and r²SCAN+rVV10 relaxed it to zero stress. This record uses 3 of them.", "check_against_measurements": "We found no measured energy of solution or charge level to check these against. Ten ions' bonds in silica, two silicate glasses and As₂Se₃ were a mean of 3.7% from those in X-ray absorption, and mostly too long, which missed our mark of 3%. The measured ions have compensating charges nearby, which these lack, and six are in a glass of another composition.", "known_errors": "Cells scatter by a median 0.14 eV, and in 10 trials another seed's first search moved the stablest energy by a mean of 0.15 eV (each about 6% of a typical one), and at worst by 0.65 eV. In cells four times as large, 9 energies at charge +1 moved by a mean of 0.02 eV (about 1%), 16 at +2 by 0.10 eV (2%), and 10 at higher charges by 0.25 eV (5%), and at worst by 0.53 eV. About a tenth of charged sites have a potential that is centred away from the guest, and can be further off. VASP's r²SCAN, at the same structures, differed from 21 energies of solution by a mean of 0.04 eV (1.5%). A search twice as hard found a site over 0.1 eV lower for 16 of 81 charges, and ended that much higher for 3. Real films have rarer and deeper sites, and other defects, than a few small cells do, and their density may differ.", "film_alone": {"atoms_in_a_cell": {"Si": 36, "O": 75, "H": 6}, "density_g_per_cm3": 2.2, "r²SCAN_permittivity_at_Γ_as_a_median_of_three_cells": {"static": 3.94, "optical": 2.13}, "gap_at_Γ_eV": {"r²SCAN": 6.36, "r²SCAN+rVV10": 6.23, "PBEsol": 5.64, "HSE06": 7.5, "DD-PBE0": 10.59}}, "definitions": "An energy of solution is that of moving one atom from its own crystal (ferromagnetic hcp Co, relaxed in each semilocal method on a dense mesh), or from the vacuum, to the lowest site found in a cell. Any electrons go to or from the middle of that method's gap. A real contact sets another Fermi level, and each eV higher adds the charge × 1 eV, so a negative energy needn't mean that the metal dissolves. A charge is the whole cell's, and needn't be the guest's oxidation state. Its images are corrected by Kumagai and Oba's scheme. Charges from −1 to +3 were tried. A learned potential relaxed over 100 starts in a cell, in its voids and its bonds, and at each charge r²SCAN relaxed the lowest few and some others. In cell 2 r²SCAN also started from low sites found there for Fe. The guest replaces no atom, so a slow reaction with the film could end lower. A charge has values only if r²SCAN leaves no loose electron, hole or spin in the film in at least half of the cells, though the film's own bonds may take up or give a pair of electrons. A level under 0 or over the gap lies in a band. Two of the film's atoms count as bonded up to 0.33 Å over their covalent radii's sum, unless both are Si, Ge, B or P and they share two or more N, O or C neighbours. A bond is listed as broken or made only if their distance also changes by over 0.5 Å, and a metal's contacts with metals, Si or Ge aren't listed.", "stablest_charge_at_mid-gap": {"r²SCAN": "0", "r²SCAN+rVV10": "0", "PBEsol": "+1", "HSE06": "+1", "DD-PBE0": "+2"}, "its_mean_energy_of_solution_eV": {"from_its_crystal": {"r²SCAN": 1.88, "r²SCAN+rVV10": 1.88, "PBEsol": 3.2}, "from_the_free_atom": {"r²SCAN": -2.74, "r²SCAN+rVV10": -3.01, "PBEsol": -2.62, "HSE06": -2.24, "DD-PBE0": -2.81}}, "references'_moments_μB": {"the_free_atom": 3.0, "an_atom_of_its_crystal": {"r²SCAN": 1.8, "r²SCAN+rVV10": 1.7, "PBEsol": 1.6}}, "mean_charge_levels_over_the_valence_edge_eV": {"r²SCAN": {"+3/+2": -1.39, "+2/+1": 2.29, "+1/0": 2.93, "0/−1": 4.86}, "r²SCAN+rVV10": {"+3/+2": -1.39, "+2/+1": 2.29, "+1/0": 2.92, "0/−1": 4.85}, "PBEsol": {"+3/+2": -1.26, "+2/+1": 1.82, "+1/0": 2.83, "0/−1": 4.16}, "HSE06": {"+3/+2": -1.05, "+2/+1": 3.4, "+1/0": 3.94, "0/−1": 6.08}, "DD-PBE0": {"+3/+2": -0.13, "+2/0": 5.72, "0/−1": 8.63}}, "methods_agree_on": {"the_stablest_charge": false, "the_sign_from_its_crystal": true, "the_sign_from_the_free_atom": true}, "by_charge": {"−1": {"mean_from_its_crystal_eV": {"r²SCAN": 3.56, "r²SCAN+rVV10": 3.61, "PBEsol": 4.55}, "mean_from_the_free_atom_eV": {"r²SCAN": -1.07, "r²SCAN+rVV10": -1.28, "PBEsol": -1.27, "HSE06": 0.28, "DD-PBE0": 1.38}, "r²SCAN_lowest_sites": {"cell 1": {"charge_correction_in_that_eV": 0.4, "film's_bonds_changed": {"broken": {"O–H": 2}, "made": {"H–H": 1}}, "neighbours_Å": "H 1.54, H 1.55, O 1.91, O 2.03, O 2.35", "guest's_Bader_charge_e": 0.89, "cell's_moment_μB": 2.0, "guest's_Hirshfeld_moment_μB": 1.89, "highest_filled_level": {"over_the_film's_valence_edge_eV": 5.22, "share_on_the_guest": 0.83}, "atoms_within_3.6_Å_of_the_guest_xyz": "H 0.14 1.25 -0.90; H 0.24 0.50 -1.44; O -0.08 -1.77 0.72; O -1.59 0.63 1.09; O 2.26 0.40 0.50; H 1.98 1.11 1.09; Si -2.91 0.02 0.50; Si -1.50 -2.26 1.19; O 0.98 1.99 2.30; O -2.81 -1.63 0.44; O 0.13 -0.33 3.28; O -3.23 0.50 -1.02; O 1.72 -2.16 -2.06"}, "cell 2": {"from_its_crystal_eV": 3.67, "charge_correction_in_that_eV": 0.37, "film's_bonds_changed": {"broken": {"O–H": 2}}, "neighbours_Å": "H 1.53, H 1.55, O 1.95, O 1.95", "guest's_Bader_charge_e": 0.92, "cell's_moment_μB": 2.0, "guest's_Hirshfeld_moment_μB": 1.9, "highest_filled_level": {"over_the_film's_valence_edge_eV": 5.59, "share_on_the_guest": 0.88}, "atoms_within_3.6_Å_of_the_guest_xyz": "H 0.17 0.84 1.27; H 1.01 0.84 0.83; O -1.65 -0.86 -0.57; O 1.18 -0.36 -1.51; O 0.49 -2.26 1.03; O -1.61 2.32 -0.40; Si -1.98 -0.66 -2.09; O -1.64 0.85 -2.63; O 0.17 -0.68 3.22; Si 0.26 -2.20 2.64; Si 1.08 -3.28 -0.11; Si 2.14 -0.21 -2.71"}, "cell 3": {"from_its_crystal_eV": 3.29, "charge_correction_in_that_eV": 0.38, "film's_bonds_changed": {"broken": {"O–H": 2}, "made": {"H–H": 1}}, "neighbours_Å": "H 1.59, H 1.60, O 1.93, O 1.97", "guest's_Bader_charge_e": 0.85, "cell's_moment_μB": 2.0, "guest's_Hirshfeld_moment_μB": 1.9, "highest_filled_level": {"over_the_film's_valence_edge_eV": 5.25, "share_on_the_guest": 0.89}, "atoms_within_3.6_Å_of_the_guest_xyz": "H -0.34 0.88 -1.28; H 0.45 1.15 -1.02; O -1.66 -0.97 -0.06; O 1.50 0.03 1.27; Si -2.12 -1.47 1.35; O -1.72 -0.35 2.49; O 2.22 -0.96 -1.87; Si 2.84 0.84 1.01; H 2.15 -1.41 1.78; O 0.09 -2.43 -2.36; O 2.58 2.25 0.21"}}}, "0": {"mean_from_its_crystal_eV": {"r²SCAN": 1.88, "r²SCAN+rVV10": 1.88, "PBEsol": 3.21}, "mean_from_the_free_atom_eV": {"r²SCAN": -2.74, "r²SCAN+rVV10": -3.01, "PBEsol": -2.61, "HSE06": -2.05, "DD-PBE0": -1.95}, "r²SCAN_lowest_sites": {"cell 1": {"film's_bonds_changed": {"broken": {"O–H": 2}, "made": {"H–H": 1}}, "neighbours_Å": "O 1.89, O 1.90, H 1.96, O 2.17, O 2.31, O 2.44", "guest's_Bader_charge_e": 1.36, "cell's_moment_μB": 3.0, "guest's_Hirshfeld_moment_μB": 2.61, "highest_filled_level": {"over_the_film's_valence_edge_eV": 2.52, "share_on_the_guest": 0.77}, "lowest_empty_level": {"over_the_film's_valence_edge_eV": 4.56, "share_on_the_guest": 0.85}}, "cell 2": {"from_its_crystal_eV": 1.9, "film's_bonds_changed": {"broken": {"O–H": 2}, "made": {"H–H": 1}}, "guest's_Bader_charge_e": 1.33, "cell's_moment_μB": 3.0, "guest's_Hirshfeld_moment_μB": 2.6, "highest_filled_level": {"over_the_film's_valence_edge_eV": 2.56, "share_on_the_guest": 0.7}, "lowest_empty_level": {"over_the_film's_valence_edge_eV": 4.53, "share_on_the_guest": 0.77}, "atoms_within_3.6_Å_of_the_guest_xyz": "H 0.31 1.59 0.78; H 0.46 1.10 1.37; O 1.22 0.23 -1.35; O -1.72 -0.46 -0.49; O 0.45 -1.79 1.10; Si -2.07 -0.26 -2.03; Si 1.02 -2.92 0.01; O 0.11 -2.88 -1.30; O -1.69 2.71 -0.29; O 0.04 -0.22 3.22; Si 0.19 -1.78 2.75; O -1.69 1.26 -2.52; Si 2.10 0.22 -2.65; O -1.24 -1.31 -2.97"}, "cell 3": {"from_its_crystal_eV": 1.92, "film's_bonds_changed": {"broken": {"O–H": 2}, "made": {"H–H": 1}}, "neighbours_Å": "O 1.80, O 1.83, O 2.10", "guest's_Bader_charge_e": 1.32, "cell's_moment_μB": 3.0, "guest's_Hirshfeld_moment_μB": 2.63, "highest_filled_level": {"over_the_film's_valence_edge_eV": 2.36, "share_on_the_guest": 0.81}, "lowest_empty_level": {"over_the_film's_valence_edge_eV": 4.38, "share_on_the_guest": 0.85}, "atoms_within_3.6_Å_of_the_guest_xyz": "O 1.26 -1.26 -0.26; O 0.07 1.69 -0.69; O -1.08 0.39 1.76; O 1.40 1.32 2.18; Si 1.48 2.32 -1.12; Si 0.09 0.78 2.91; O -2.90 0.95 -0.01; O -2.62 -1.60 -0.65; Si 2.75 -1.60 0.16; Si -2.58 1.11 1.56; O 2.36 1.30 -2.06"}}}, "+1": {"mean_from_its_crystal_eV": {"r²SCAN": 2.14, "r²SCAN+rVV10": 2.08, "PBEsol": 3.2}, "mean_from_the_free_atom_eV": {"r²SCAN": -2.49, "r²SCAN+rVV10": -2.81, "PBEsol": -2.62, "HSE06": -2.24, "DD-PBE0": -2.28}, "r²SCAN_lowest_sites": {"cell 2": {"from_its_crystal_eV": 2.2, "charge_correction_in_that_eV": 0.41, "film's_bonds_changed": "none", "neighbours_Å": "O 1.94, O 1.98, O 2.52", "guest's_Bader_charge_e": 0.8, "cell's_moment_μB": 2.0, "guest's_Hirshfeld_moment_μB": 1.94, "highest_filled_level": {"over_the_film's_valence_edge_eV": 2.48, "share_on_the_guest": 0.9}, "lowest_empty_level": {"over_the_film's_valence_edge_eV": 5.04, "share_on_the_guest": 0.65}}, "cell 3": {"from_its_crystal_eV": 2.12, "charge_correction_in_that_eV": 0.43, "film's_bonds_changed": "none", "neighbours_Å": "O 2.12, O 2.17, O 2.19, O 2.32", "guest's_Bader_charge_e": 0.83, "cell's_moment_μB": 2.0, "guest's_Hirshfeld_moment_μB": 1.92, "highest_filled_level": {"over_the_film's_valence_edge_eV": 3.51, "share_on_the_guest": 0.91}, "atoms_within_3.6_Å_of_the_guest_xyz": "O -0.49 1.95 -0.66; O 0.87 -1.72 -0.99; O 1.71 0.18 1.34; O -1.41 -1.00 1.55; H 0.84 -2.59 -0.56; H 1.77 0.90 1.98; Si 2.38 -1.33 -1.57; Si 0.36 3.14 0.15; O 2.10 -0.01 -2.47; Si -1.76 -2.55 1.06; Si -1.47 2.16 -2.01; O 0.48 2.78 1.72; Si 2.87 -1.00 1.28; Si -0.99 -0.79 3.15; O -1.99 -2.73 -0.52; O -2.76 1.23 -1.76; O 3.32 -1.09 -0.28"}}}, "+2": {"mean_from_its_crystal_eV": {"r²SCAN": 3.03, "r²SCAN+rVV10": 2.91, "PBEsol": 4.2}, "mean_from_the_free_atom_eV": {"r²SCAN": -1.59, "r²SCAN+rVV10": -1.99, "PBEsol": -1.62, "HSE06": -1.88, "DD-PBE0": -2.81}, "r²SCAN_lowest_sites": {"cell 1": {"charge_correction_in_that_eV": 1.66, "film's_bonds_changed": "none", "neighbours_Å": "O 1.98, O 2.04, O 2.06, O 2.16, O 2.19", "guest's_Bader_charge_e": 1.46, "cell's_moment_μB": 3.0, "guest's_Hirshfeld_moment_μB": 2.71, "highest_filled_level": {"over_the_film's_valence_edge_eV": -0.97, "share_on_the_guest": 0.85}, "lowest_empty_level": {"over_the_film's_valence_edge_eV": 1.21, "share_on_the_guest": 0.9}, "atoms_within_3.6_Å_of_the_guest_xyz": "O 1.77 -0.35 0.81; O 0.93 -0.18 -1.81; O -1.07 1.20 1.28; O -0.76 -2.02 0.06; O -1.70 0.91 -1.04; H -1.21 -2.18 -0.78; H 1.74 0.30 -2.02; O 1.50 2.22 0.70; Si -2.45 1.28 0.38; H -1.06 1.49 2.22; Si 2.35 1.08 1.48; O -1.25 -1.17 -2.60; Si 0.33 -1.24 -2.98; Si 2.78 -1.64 0.39; Si -2.11 0.21 -2.49; O -3.25 -0.05 0.76; O 2.10 -2.69 -0.59; Si -0.58 -3.39 1.04"}, "cell 2": {"from_its_crystal_eV": 3.11, "charge_correction_in_that_eV": 1.65, "film's_bonds_changed": "none", "neighbours_Å": "O 2.09, O 2.10, O 2.11, O 2.12, O 2.14", "guest's_Bader_charge_e": 1.46, "cell's_moment_μB": 3.0, "guest's_Hirshfeld_moment_μB": 2.73, "highest_filled_level": {"over_the_film's_valence_edge_eV": -1.25, "share_on_the_guest": 0.84}, "lowest_empty_level": {"over_the_film's_valence_edge_eV": 1.23, "share_on_the_guest": 0.91}}, "cell 3": {"from_its_crystal_eV": 3.14, "charge_correction_in_that_eV": 1.72, "film's_bonds_changed": "none", "neighbours_Å": "O 2.02, O 2.03, O 2.03, O 2.05", "guest's_Bader_charge_e": 1.44, "cell's_moment_μB": 3.0, "guest's_Hirshfeld_moment_μB": 2.72, "highest_filled_level": {"over_the_film's_valence_edge_eV": -1.5, "share_on_the_guest": 0.82}, "lowest_empty_level": {"over_the_film's_valence_edge_eV": 0.91, "share_on_the_guest": 0.87}}}}, "+3": {"mean_from_its_crystal_eV": {"r²SCAN": 7.6, "r²SCAN+rVV10": 7.41, "PBEsol": 8.28}, "mean_from_the_free_atom_eV": {"r²SCAN": 2.98, "r²SCAN+rVV10": 2.52, "PBEsol": 2.46, "HSE06": 2.91, "DD-PBE0": 2.62}, "r²SCAN_lowest_sites": {"cell 1": {"charge_correction_in_that_eV": 3.4, "film's_bonds_changed": {"broken": {"O–H": 1}, "made": {"O–H": 1}}, "neighbours_Å": "O 1.73, O 2.01, O 2.07, O 2.11, O 2.12", "guest's_Bader_charge_e": 1.7, "cell's_moment_μB": 4.0, "guest's_Hirshfeld_moment_μB": 3.02, "lowest_empty_level": {"over_the_film's_valence_edge_eV": -1.59, "share_on_the_guest": 0.69}, "atoms_within_3.6_Å_of_the_guest_xyz": "O -0.50 -1.61 -0.36; O 1.90 0.25 -0.58; O -1.95 0.67 -0.19; O -0.30 -0.39 2.05; O 0.37 1.77 1.10; H -2.01 1.64 0.02; H 2.22 1.10 -0.92; Si 0.37 1.02 2.60; Si -1.93 -2.36 0.10; Si 3.17 -0.83 -0.11; O 2.81 -1.11 1.44; Si -1.72 -0.98 2.71; Si -0.03 3.33 0.65; O -2.17 -2.11 1.67; Si -3.37 -0.03 -0.77; O -3.10 -1.62 -0.70"}, "cell 2": {"from_its_crystal_eV": 7.91, "charge_correction_in_that_eV": 3.53, "film's_bonds_changed": {"broken": {"Si–O": 1}, "made": {"Si–O": 1}}, "neighbours_Å": "O 1.73, O 2.02, O 2.06, O 2.10, O 2.12", "guest's_Bader_charge_e": 1.7, "cell's_moment_μB": 4.0, "guest's_Hirshfeld_moment_μB": 3.02, "lowest_empty_level": {"over_the_film's_valence_edge_eV": -1.26, "share_on_the_guest": 0.75}}, "cell 3": {"from_its_crystal_eV": 7.6, "charge_correction_in_that_eV": 3.15, "film's_bonds_changed": "none", "neighbours_Å": "O 2.00, O 2.01, O 2.01, O 2.02", "guest's_Bader_charge_e": 1.51, "cell's_moment_μB": 4.0, "guest's_Hirshfeld_moment_μB": 2.8, "highest_filled_level": {"over_the_film's_valence_edge_eV": -2.32, "share_on_the_guest": 0.66}}}}}, "doubts": ["Some of these results are doubtful; see the notes after them."], "notes_on_the_results": {"doubts": ["At charge +3 in cell 3, in r²SCAN, r²SCAN+rVV10, PBEsol, HSE06 and DD-PBE0, a hole lies in the film, or in a new bond between its anions.", "At charge +3 in cell 3, the program questions the state or energy in HSE06 (gap_may_close).", "At charge +3 in cell 3, the program questions the state or energy in DD-PBE0 (unconfirmed_state).", "At charge +3, the cells' sites rank quite differently in DD-PBE0 than in r²SCAN, so the mean there is probably too high, and its levels unsure."]}, "run_times": ["the guest's starting places, by geometry alone, 3 runs: 14 to 16 s each on 4 vCPUs (AMD EPYC).", "relaxations with a learned potential, and not DFT, 30 runs (118 atoms): 7 to 37 s each on one shared H100.", "relaxations at each charge, in r²SCAN at the searches' cutoff, in our DFT code, 3 runs (118 atoms): 6,792 to 10,327 s each on 16 vCPUs (Intel Xeon).", "relaxations at each charge, in r²SCAN at the searches' cutoff, in our DFT code, 7 runs (118 atoms): 150 to 3,578 s each on 4 vCPUs (AMD EPYC 9755, Intel Xeon).", "single points in r²SCAN, then r²SCAN+rVV10, then PBEsol, with the search for lower states, in our DFT code, 18 runs (117 to 118 atoms): 43 to 858 s each on 8 vCPUs (AMD EPYC, AMD EPYC 9755, Intel Xeon).", "single points in HSE06, then DD-PBE0, with the search for lower states, in our DFT code, 3 runs (117 atoms): 13 to 15 s each on one H200.", "relaxations of the film with the guest taken out, in r²SCAN at the searches' cutoff, in our DFT code, 5 runs (117 atoms): 408 to 853 s each on 4 vCPUs (AMD EPYC 9755, Intel Xeon).", "single points in r²SCAN, with the search for lower states, in our DFT code, 5 runs (117 atoms): 95 to 186 s each on 8 vCPUs (AMD EPYC 9755).", "single points in HSE06, then DD-PBE0, with the search for lower states, in our DFT code, 15 runs (118 atoms): 34 to 90 s each on one H100.", "the free atom in r²SCAN, in our DFT code (1 atoms): 367 s on 8 vCPUs (AMD EPYC).", "the free atom in r²SCAN+rVV10, in our DFT code (1 atoms): 169 s on 8 vCPUs (AMD EPYC).", "the free atom in PBEsol, in our DFT code (1 atoms): 37 s on 8 vCPUs (AMD EPYC).", "the free atom in HSE06, in our DFT code (1 atoms): 197 s on 8 vCPUs (AMD EPYC).", "the free atom in DD-PBE0, in our DFT code (1 atoms): 242 s on 8 vCPUs (AMD EPYC).", "the guest's own crystal, relaxed in r²SCAN, in our DFT code (2 atoms): 24 s on 8 vCPUs (AMD EPYC).", "the guest's own crystal, relaxed in r²SCAN+rVV10, in our DFT code (2 atoms): 17 s on 8 vCPUs (AMD EPYC).", "the guest's own crystal, relaxed in PBEsol, in our DFT code (2 atoms): 10 s on 8 vCPUs (AMD EPYC)."]}